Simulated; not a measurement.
{"formula": "Cs2V5O13", "space_group": "I4mm", "property": "surface energy and band edges", "of": {"face": "(1 1 2)", "terminations": ["O, with O (out of VO2) at 1.21 Å, V at 1.70 Å, O at 2.18 Å, VO2 at 2.28 Å, 2 O at 2.66 Å and Cs2V2 at 3.48 Å beneath it as cut", "O, with VO (out of VO2) at 1.48 Å, 4 O at 2.33 Å and Cs2V2 at 3.29 Å beneath it as cut"]}, "method": {"name": "r²SCAN+U (U = 1 eV on V) on a slab", "program": "dft"}, "notes": ["The cut isn't flat, but goes round some atoms.", "The cut breaks 13.5 Cs–O (3.15 to 3.62 Å) and 2.2 V–O (1.94 Å) bonds per nm², for the two new faces together.", "The slab's two sides differ, so its energy and stress are their means, and any pair of numbers is in the order of the terminations.", "With a U, the d or f electrons at a face may have several states, and no other was sought.", "The slab is bare and stoichiometric. A learned potential (PET-OMat) chose its cut.", "The remaining notes are on the crystal's structure and ground state.", "r²SCAN+U can choose the wrong magnetic order, or give one to a crystal that really has none.", "A U can give moments to a compound with one d electron that really has none, as it does the metal SrVO₃, and VO₂, whose ions really pair."], "caution": "Some of these results are doubtful; see the notes after them.", "values": {"mean_surface_energy_J_per_m2": null, "ionisation_energy_eV": null, "electron_affinity_eV": null}, "structure": {"cell": {"a": 7.812, "c": 11.732}, "sites": [["Cs", "4b", 0, 0.5, 0], ["V", "2a", 0, 0, 0.1046], ["V", "8c", 0.2228, 0.2228, 0.7512], ["O", "2a", 0, 0, 0.9687], ["O", "8c", 0.17, 0.17, 0.1477], ["O", "8c", 0.2147, 0.2147, 0.3745], ["O", "8d", 0.2666, 0, 0.7333]], "relaxed_in": "r²SCAN+U (U = 1 eV on V)", "starting_structure": "a calculated one from the Materials Project", "slab": {"atoms": 120, "thickness_A": 24.1, "surface_cell": {"a": 8.06, "b": 11.05, "gamma": 90.0}}}, "ground_state": {"method": "r²SCAN+U", "program": "dft", "energy_above_hull_meV_per_atom": 0, "magnetic_order": "antiferromagnetic"}, "notes_on_the_results": {"notes": ["Those differ slightly, which adds to the error of any difference between the runs, and can by itself fail a check.", "As cut, the slab has an electric field inside, from a polar cut or from charge that passes between its sides, and it wasn't relaxed. Another termination of this face needn't have one. Such a field tilts a slab's levels, and makes its energy depend on its thickness. So its figures are unreliable, and none is given as a value."], "on_the_method": {"known_error": "None applies, since it gives no value."}}, "run_times": {"this_property": ["The learned potential PET-OMat, first guess at the structure, which DFT may not use (40 atoms): 9 s on 4 vCPUs (Intel Xeon).", "The learned potential PET-OMat, screening and relaxations of candidate slabs, 6 runs: from 2.3 min (at most 96 atoms, 1 face) to 14 min (at most 200 atoms, 7 faces) on 16 vCPUs, summing to 36 min.", "r²SCAN+U single point, with its SCF unconverged, 3 runs (120 atoms, spin-polarised, cell with vacuum): from 21 min (4 k-points) to 4.4 h (25 k-points) on 32 vCPUs (Intel Xeon), summing to 7.6 h.", "r²SCAN+U single point (120 atoms, 4 k-points, spin-polarised, cell with vacuum): 74 min on 32 vCPUs (Intel Xeon).", "r²SCAN+U single point, 16 runs (spin-polarised): from 20 s (40 atoms, 18 k-points) to 16 min (120 atoms, 6 k-points, cell with vacuum) on 16 vCPUs, summing to 70 min.", "r²SCAN+U single point, 2 runs (120 atoms, 25 k-points, spin-polarised, cell with vacuum): 29 to 44 min each on 32 vCPUs (Intel Xeon).", "r²SCAN+U single point (40 atoms, 3×3×3 k-mesh, spin-polarised): 31 s on 4 vCPUs (AMD EPYC 9R45).", "r²SCAN+U single point, out of memory (120 atoms, 25 k-points, spin-polarised, cell with vacuum): 25 s on 32 vCPUs (Intel Xeon).", "r²SCAN+U relaxation in a fixed cell, 6 runs (spin-polarised): from 1.9 min (40 atoms, 24 k-points, 6 steps) to 13 min (120 atoms, 6 k-points, cell with vacuum, 10 steps) on 16 vCPUs (Intel Xeon), summing to 38 min.", "r²SCAN+U relaxation in a fixed cell (40 atoms, 3×3×3 k-mesh, spin-polarised, 6 steps): 7 s on one H100 GPU.", "r²SCAN+U single point with band energies, 3 runs (spin-polarised): from 28 s (40 atoms, 16 k-points, bands at 1 k-point) to 6.3 min (120 atoms, 12 k-points, bands at 17 k-points, cell with vacuum) on 16 vCPUs, summing to 8.8 min.", "HSE06 single point with band energies (40 atoms, 16 k-points, bands at 3 k-points, spin-polarised): 2.9 min on 32 vCPUs (Intel Xeon).", "HSE06 single point (40 atoms, 4 k-points, spin-polarised, cell with vacuum): 34 min on 16 vCPUs (Intel Xeon).", "HSE06 single point, unfinished (80 atoms, 4 k-points, spin-polarised, cell with vacuum): 15 h on 32 vCPUs (Intel Xeon).", "Together these used 853 vCPU-hours and 7 s of an H100.", "These runs were for 6 cuts of its faces together."]}}